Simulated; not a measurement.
{"material": "amorphous SiO₂/largely crystalline HfO₂ with an oxide layer of 75% Na and 25% Tb", "family": "dipole layers between amorphous silica and largely crystalline hafnia", "design": {"dopant": "Na", "codopant": "Tb", "share": 25}, "added_cations_1e14_per_cm2": {"Na": 5.44, "Tb": 1.81}, "method": "Learned potentials made this structure. NEP89 quenched the two films, and PET-MAD relaxed them, and then, with every mass set to 25 u, melted the middle of the stack at 5000 K, held it at 3200 K for 4.5 ps, cooled it to 1400 K in 9 ps and then to 100 K, and relaxed it. r²SCAN in our DFT code at 500 eV (PAW, Γ point, dipole correction) then relaxed it for up to 12 steps, towards 0.12 eV/Å. Atoms tagged 0 stayed where the potentials put them, and those tagged 2 moved as one body. The undoped stacks' and crystalline oxides' values were calculated beforehand in our DFT code, with the same PAW files. A threshold shift is the vacuum step of a blank, which is the same stack with a layer of HfO₂, less this stack's. The learned potential is poor for open 4f shells, so it melted Y in place of Tb, and only the DFT relaxation tells the two apart. There Tb is trivalent, with its 4f electrons held in the core, so their levels are left out of the gap.", "check_against_measurements": "This method missed its check: for six elements, differences between mean shifts were 0.32 V off, where 0.25 was allowed and predicting no change gives 0.44. That supports a large change's direction, and not its size. The other quantities are unchecked. No measured shift was compared for Na. No measured shift was compared for Tb.", "limits": "There is no silicon channel, gate metal or fixed charge, and the layer was put at the interface by hand. The potentials have no explicit long-range electrostatics. PET-MAD's energies favour large dipoles more than r²SCAN's do, so it probably exaggerates differences between layers. The slab's free faces can set its gap. The melt's height is fixed by an assumed volume for each oxide, which the added thickness mostly repeats.", "note": "This is one small glass. Its step scatters from glass to glass by 0.6 to 1.2 V, depending on the layer, so only the mean of many is a prediction. A state's shares are as our DFT code divides it among the atoms, and another division would give other shares.", "caution": "Some of these results are doubtful; see the notes after them.", "zero_of_the_shifts": "The blank only adds HfO₂ to HfO₂, which should shift nothing, yet its vacuum step lies 0.26 ± 0.05 V from that of the stack with no layer, for an unknown cause. So the zero of these shifts is unsure by about that much, and those from the blank were mostly more negative than the measured ones.", "threshold_shift_of_all_cells_V": {"mean": -1.317, "standard_error": 0.083, "cells": 126, "mean_from_the_stack_with_no_layer": -1.059}, "r2SCAN": {"vacuum_step_hafnia_less_silica_eV": -0.176, "slab_gap_eV": 4.132, "highest_filled_state_shares": {"O": 0.93, "Si": 0.06, "Hf": 0.0, "Na": 0.01, "Tb": 0.0}, "lowest_empty_state_shares": {"O": 0.66, "Si": 0.2, "Hf": 0.04, "Na": 0.1, "Tb": 0.0}, "threshold_shift_V": -1.239, "largest_force_left_eV_per_angstrom": 0.054, "dopants": {"Na": {"effective_coordination_number": 3.39, "oxygen_bond_angstrom": 2.264, "share_of_its_oxygens_on_Si": 0.68, "share_of_its_oxygens_on_Hf": 0.53}, "Tb": {"effective_coordination_number": 5.2, "oxygen_bond_angstrom": 2.292, "share_of_its_oxygens_on_Si": 0.1, "share_of_its_oxygens_on_Hf": 1.0}}, "Si_O_Si_bridges": 42, "oxygens_on_one_Si": 12, "O_O_bonds": 0}, "structure_from_the_learned_potentials": {"cell_angstrom": [10.5, 10.5, 28.0], "elements": "O O O O O Si Si O Si Si Si O Si Si O O O Si O Si Si O O Si Si Si O O O O O Si O O O O O O O O Si O O O Si O O O O O O O O Si O O O Si Si O Si Si Si O Si O Si O O O O O Hf O O O Hf O Hf O O O O O O O Hf O O O Hf Hf O O O O Hf O O O O O O Hf Hf O Hf O Hf O O Hf O O Hf Hf O O Hf O Hf O Hf O Hf O Hf O O Hf O Hf O O Hf O O O O O O O Hf Hf Na O Na Tb Na Na O O Tb O O Na Na O", "tags": "10101100000011110010110100110001001100111010000101011100101101001011011021122222121211221221222121211111111222211122211221121112221212122121121111111111111111", "positions_angstrom": [[9.702, 7.367, 10.444], [6.463, 9.793, 5.146], [6.724, 3.578, 11.63], [7.145, 3.904, 5.527], [2.158, 4.6, 13.418], [9.299, 0.799, 8.876], [5.062, 9.721, 5.984], [4.737, 3.018, 6.07], [2.286, 0.317, 6.064], [1.471, 7.931, 7.333], [6.609, 5.971, 8.419], [3.157, 4.156, 7.8], [1.771, 5.37, 12.01], [9.424, 5.911, 11.074], [1.212, 8.131, 8.928], [1.688, 6.281, 15.526], [5.326, 6.929, 8.045], [5.747, 4.28, 6.262], [2.21, 6.911, 12.095], [3.699, 2.698, 7.26], [0.163, 8.649, 10.049], [4.554, 2.41, 11.003], [3.79, 0.089, 5.428], [2.124, 4.777, 15.137], [8.681, 3.822, 6.095], [6.807, 9.943, 8.413], [9.754, 9.94, 9.636], [5.486, 5.663, 12.547], [4.597, 8.189, 5.874], [6.177, 4.528, 7.813], [0.676, 4.201, 8.439], [3.68, 1.566, 9.89], [8.748, 3.639, 7.715], [8.982, 10.395, 5.207], [0.13, 5.285, 11.967], [6.526, 5.755, 10.011], [1.889, 9.407, 6.775], [8.011, 6.479, 7.699], [9.707, 2.189, 9.647], [7.661, 0.85, 8.777], [2.146, 3.976, 9.144], [4.516, 2.015, 8.479], [2.622, 1.1, 14.314], [9.978, 0.842, 7.423], [9.97, 1.032, 5.807], [5.452, 10.163, 7.523], [8.366, 7.775, 5.384], [2.293, 2.47, 9.691], [2.732, 6.909, 7.08], [0.955, 9.097, 11.362], [0.962, 0.732, 5.2], [2.625, 9.073, 13.383], [3.451, 0.051, 10.089], [1.459, 8.258, 12.655], [9.45, 2.54, 5.448], [2.49, 1.681, 6.937], [8.098, 5.849, 12.019], [7.912, 9.303, 5.725], [6.646, 5.213, 11.546], [6.544, 9.135, 9.726], [9.066, 6.73, 6.439], [5.65, 2.367, 12.218], [4.341, 6.862, 6.735], [4.889, 5.607, 5.83], [2.577, 10.022, 14.703], [9.337, 5.275, 5.757], [9.748, 3.672, 8.966], [4.061, 9.966, 15.401], [0.046, 7.358, 6.769], [2.294, 4.887, 10.517], [9.134, 4.774, 9.958], [7.828, 9.237, 7.359], [9.783, 9.551, 21.314], [9.684, 2.872, 19.185], [4.294, 7.766, 17.344], [0.396, 0.801, 21.034], [7.115, 7.8, 22.405], [5.963, 2.551, 22.844], [4.524, 2.549, 21.324], [3.155, 9.542, 22.787], [9.186, 2.168, 14.37], [0.711, 6.051, 22.85], [0.383, 7.868, 17.535], [5.964, 6.054, 22.844], [4.272, 2.608, 19.281], [7.082, 4.095, 14.958], [7.116, 4.301, 22.41], [3.154, 6.045, 22.798], [6.335, 0.998, 12.467], [0.397, 4.299, 21.038], [9.781, 2.551, 21.317], [5.62, 7.811, 18.7], [3.118, 0.799, 20.839], [5.644, 4.299, 21.028], [3.155, 2.541, 22.803], [8.63, 7.691, 16.473], [9.782, 6.051, 21.313], [1.508, 1.742, 18.073], [0.712, 2.548, 22.854], [6.136, 6.505, 15.276], [9.364, 5.8, 15.049], [0.178, 7.924, 13.558], [4.487, 6.008, 19.203], [5.354, 4.904, 14.414], [7.712, 5.769, 16.223], [8.979, 0.934, 17.127], [7.941, 0.473, 18.764], [5.645, 7.797, 21.019], [4.526, 6.047, 21.324], [3.121, 7.787, 20.838], [8.402, 2.554, 22.782], [8.969, 7.708, 18.514], [4.949, 2.935, 13.625], [7.258, 6.463, 18.268], [1.864, 7.796, 22.423], [1.862, 4.296, 22.43], [8.371, 4.301, 20.825], [6.121, 4.365, 17.505], [10.481, 7.358, 15.474], [8.371, 0.805, 20.825], [7.112, 0.801, 22.408], [9.656, 5.961, 19.201], [3.398, 0.782, 18.647], [8.403, 9.551, 22.775], [0.638, 3.504, 17.808], [3.979, 1.915, 16.973], [4.216, 4.195, 18.11], [3.119, 4.288, 20.846], [0.713, 9.548, 22.851], [4.528, 9.547, 21.316], [7.064, 2.236, 18.79], [1.864, 0.797, 22.426], [9.596, 9.65, 19.168], [0.399, 7.801, 21.029], [7.863, 4.02, 18.818], [5.964, 9.551, 22.837], [8.403, 6.055, 22.777], [4.689, 9.68, 19.241], [8.374, 7.799, 20.822], [1.268, 9.559, 15.556], [8.858, 4.011, 17.052], [5.642, 0.801, 21.022], [8.035, 2.308, 15.801], [4.553, 1.43, 15.18], [8.985, 4.223, 13.506], [1.128, 3.669, 15.775], [6.511, 2.754, 9.332], [0.465, 10.305, 17.456], [0.81, 2.187, 13.92], [7.31, 9.814, 11.643], [3.704, 4.56, 15.627], [7.164, 9.148, 18.367], [2.427, 7.439, 18.408], [6.459, 1.13, 15.588], [2.166, 4.736, 18.123], [5.825, 8.722, 15.653], [4.361, 8.646, 9.928], [2.228, 9.664, 18.454]]}, "structure_after_r2SCAN": {"cell_angstrom": [10.5, 10.5, 28.0], "elements": "O O O O O Si Si O Si Si Si O Si Si O O O Si O Si Si O O Si Si Si O O O O O Si O O O O O O O O Si O O O Si O O O O O O O O Si O O O Si Si O Si Si Si O Si O Si O O O O O Hf O O O Hf O Hf O O O O O O O Hf O O O Hf Hf O O O O Hf O O O O O O Hf Hf O Hf O Hf O O Hf O O Hf Hf O O Hf O Hf O Hf O Hf O Hf O O Hf O Hf O O Hf O O O O O O O Hf Hf Na O Na Tb Na Na O O Tb O O Na Na O", "tags": "10101100000011110010110100110001001100111010000101011100101101001011011021122222121211221221222121211111111222211122211221121112221212122121121111111111111111", "positions_angstrom": [[9.753, 7.502, 10.466], [6.463, 9.793, 5.146], [6.874, 3.644, 11.494], [7.145, 3.904, 5.527], [2.55, 4.954, 13.261], [9.258, 0.854, 8.851], [5.062, 9.721, 5.984], [4.737, 3.018, 6.07], [2.286, 0.317, 6.064], [1.471, 7.931, 7.333], [6.609, 5.971, 8.419], [3.157, 4.156, 7.8], [2.034, 5.622, 11.852], [9.595, 6.012, 11.036], [1.185, 8.168, 8.897], [2.278, 6.698, 15.303], [5.326, 6.929, 8.045], [5.747, 4.28, 6.262], [2.406, 7.181, 11.745], [3.699, 2.698, 7.26], [0.173, 8.771, 9.994], [4.625, 2.598, 10.972], [3.79, 0.089, 5.428], [2.634, 5.17, 14.976], [8.681, 3.822, 6.095], [6.807, 9.943, 8.413], [9.673, 9.992, 9.607], [5.757, 5.781, 12.566], [4.597, 8.189, 5.874], [6.177, 4.528, 7.813], [0.676, 4.201, 8.439], [3.724, 1.659, 9.937], [8.748, 3.639, 7.715], [8.982, 10.395, 5.207], [0.392, 5.477, 11.853], [6.646, 5.832, 10.008], [1.889, 9.407, 6.775], [8.011, 6.479, 7.699], [9.672, 2.227, 9.643], [7.627, 0.895, 8.717], [2.167, 4.018, 9.126], [4.516, 2.015, 8.479], [3.244, 1.263, 14.064], [9.978, 0.842, 7.423], [9.97, 1.032, 5.807], [5.452, 10.163, 7.523], [8.366, 7.775, 5.384], [2.316, 2.531, 9.734], [2.732, 6.909, 7.08], [1.063, 9.377, 11.161], [0.962, 0.732, 5.2], [3.019, 9.319, 12.924], [3.566, 0.161, 10.215], [1.736, 8.551, 12.372], [9.45, 2.54, 5.448], [2.49, 1.681, 6.937], [8.313, 5.881, 12.018], [7.912, 9.303, 5.725], [6.856, 5.29, 11.527], [6.581, 9.218, 9.781], [9.066, 6.73, 6.439], [5.726, 2.612, 12.172], [4.341, 6.862, 6.735], [4.889, 5.607, 5.83], [3.198, 10.166, 14.31], [9.337, 5.275, 5.757], [9.749, 3.708, 8.968], [4.758, 9.932, 14.746], [0.046, 7.358, 6.769], [2.47, 5.012, 10.388], [9.24, 4.87, 9.94], [7.828, 9.237, 7.359], [10.455, 9.976, 21.057], [10.278, 3.26, 18.963], [4.955, 8.194, 17.104], [1.068, 1.226, 20.777], [7.787, 8.226, 22.148], [6.635, 2.976, 22.587], [5.196, 2.974, 21.067], [3.827, 9.968, 22.53], [9.826, 2.432, 14.193], [1.383, 6.476, 22.593], [0.99, 8.31, 17.323], [6.636, 6.479, 22.587], [4.881, 3.042, 18.944], [7.683, 4.34, 14.784], [7.788, 4.727, 22.153], [3.826, 6.471, 22.541], [6.213, 1.166, 12.595], [1.069, 4.724, 20.78], [10.453, 2.976, 21.06], [6.275, 8.242, 18.456], [3.79, 1.224, 20.582], [6.316, 4.724, 20.771], [3.827, 2.966, 22.546], [9.213, 8.082, 16.254], [10.454, 6.476, 21.056], [2.168, 2.205, 17.798], [1.384, 2.973, 22.597], [6.784, 6.823, 15.03], [10.014, 6.14, 14.903], [0.546, 8.257, 13.38], [5.117, 6.47, 18.973], [5.902, 5.146, 14.482], [8.353, 6.136, 16.014], [9.654, 1.327, 16.924], [8.599, 0.875, 18.535], [6.317, 8.222, 20.762], [5.198, 6.472, 21.066], [3.793, 8.212, 20.581], [9.074, 2.98, 22.525], [9.619, 8.118, 18.296], [5.27, 3.257, 13.611], [7.908, 6.811, 18.067], [2.536, 8.221, 22.166], [2.534, 4.721, 22.173], [9.043, 4.726, 20.568], [6.617, 4.801, 17.206], [11.074, 7.761, 15.308], [9.043, 1.23, 20.568], [7.784, 1.227, 22.15], [10.344, 6.376, 18.948], [4.068, 1.168, 18.377], [9.075, 9.977, 22.518], [1.227, 3.938, 17.633], [4.71, 1.684, 16.603], [4.752, 4.74, 17.954], [3.791, 4.714, 20.589], [1.385, 9.974, 22.594], [5.2, 9.972, 21.059], [7.677, 2.624, 18.478], [2.536, 1.222, 22.168], [10.267, 10.075, 18.916], [1.071, 8.227, 20.772], [8.438, 4.415, 18.591], [6.636, 9.976, 22.58], [9.075, 6.48, 22.52], [5.35, 10.065, 18.997], [9.046, 8.224, 20.565], [1.956, 9.737, 15.287], [9.423, 4.372, 16.851], [6.314, 1.226, 20.765], [8.637, 2.583, 15.595], [5.299, 1.388, 14.756], [9.628, 4.509, 13.498], [1.637, 4.069, 15.605], [6.506, 2.798, 9.276], [1.146, 10.724, 17.156], [1.492, 2.5, 13.843], [7.437, 10.13, 11.606], [4.177, 4.936, 15.572], [7.841, 9.543, 18.129], [3.051, 7.892, 18.214], [7.203, 1.249, 15.328], [2.71, 5.231, 17.934], [6.642, 9.035, 15.461], [4.508, 8.8, 10.632], [2.838, 10.079, 18.268]]}, "notes_on_the_results": {"known_limit": "Where our DFT code holds a lanthanide's 4f shell in the core, it uses pslibrary's PAW files with an added f projector. That projector was set by agreement with VASP, so a repeat in VASP isn't wholly independent. "}, "run_times": ["melt and quench of 2 cells with the learned potential PET-MAD, 64 runs (158 atoms): 2,491 to 6,196 s each on 4 vCPUs (AMD EPYC, Intel Xeon).", "r²SCAN relaxation in our DFT code, 127 runs (158 atoms): 100 to 1,220 s each on 16 vCPUs (AMD EPYC, Intel Xeon).", "HSE06 single point in our DFT code, 4 runs (158 atoms): 748 to 918 s each on 16 vCPUs (Intel Xeon)."]}